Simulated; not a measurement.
{"formula": "AgCuIn2Te4", "space_group": "I-4", "property": "Seebeck coefficient against doping and temperature", "of": {"carriers": "holes"}, "method": {"name": "Boltzmann equation at a constant relaxation time, on r²SCAN's bands with spin–orbit coupling and without rVV10", "program": "The DFT code and BoltzTraP2 26.3.1", "known_error": "In our tests on 18 doped crystals with gaps under 1 eV in r²SCAN, it missed 76 measured coefficients by 24 μV/K in the median, and nine in ten by under 100."}, "notes": ["BoltzTraP2 interpolated the bands from 175 k-points that symmetry leaves distinct, and misses further points near the edges by about 1 meV.", "The undoped values hang on the gap, and the coefficient above all on the assumption that electrons and holes have the same relaxation time. At 300 K they hold only for a perfect crystal, since a real one's defects can outnumber so few carriers.", "Each mass is that of one parabolic band with as many holes and the same conductivity or Seebeck coefficient. Those are of the holes alone, and count the undoped crystal's own among them.", "The values without an axis are for grains of all orientations side by side.", "While one sign of carrier conducts, the coefficient depends on how the relaxation time changes with energy, and not on its length. The second set of values has scattering in proportion to the density of states, which in doped crystals missed measurements by more, nearly always falling short, and sometimes had the wrong sign.", "Doping only moves the Fermi level in the static crystal's bands, which is crude at 10²¹ per cm³. Phonon drag and polarons are left out, and whether the crystal can be so doped or so heated isn't calculated.", "The remaining notes are on the crystal's structure and ground state.", "The ground state's two gaps alone don't show whether spin–orbit coupling has inverted the bands.", "r²SCAN+rVV10 puts Cu's and Ag's filled d levels too high, so such a compound's gap is typically 0.6 to 1.1 eV too narrow, and can close.", "With spin–orbit coupling a gap in r²SCAN+rVV10 is usually too narrow, unless the bands are inverted, so it needn't be nearer the real one than the gap without."], "caution": "Some of these results are doubtful; see the notes after them.", "structure": {"cell": {"a": 6.316, "c": 12.662}, "sites": [["Ag", "2a", 0, 0, 0], ["Cu", "2c", 0, 0.5, 0.25], ["In", "2b", 0, 0, 0.5], ["In", "2d", 0, 0.5, 0.75], ["Te", "8g", 0.2304, 0.2637, 0.1308]], "relaxed_in": "r²SCAN+rVV10", "starting_structure": "a calculated one from the Materials Project"}, "values": {"net_doping_per_cm3": [1e+18, 1e+19, 1e+20, 1e+21], "seebeck_coefficient_microvolt_per_K": {"300 K": [449, 257, 98, 33], "600 K": [124, 343, 173, 66], "900 K": [-91, 252, 228, 96]}, "seebeck_coefficient_with_scattering_by_density_of_states_microvolt_per_K": {"300 K": [366, 202, 57, 5], "600 K": [-292, 25, 108, 14], "900 K": [-164, -219, 84, 26]}, "seebeck_coefficient_by_axis_microvolt_per_K": {"a": {"300 K": [449, 256, 98, 33], "600 K": [116, 343, 172, 65], "900 K": [-100, 245, 227, 94]}, "c": {"300 K": [450, 257, 98, 34], "600 K": [141, 344, 173, 68], "900 K": [-72, 265, 229, 100]}}, "conductivity_over_relaxation_time_1e18_per_ohm_m_s": {"300 K": [0.056, 0.55, 5.1, 38], "600 K": [0.1, 0.51, 4.8, 37], "900 K": [0.55, 0.61, 4.5, 35]}, "conductivity_over_relaxation_time_by_axis_1e18_per_ohm_m_s": {"a": {"300 K": [0.056, 0.55, 5.1, 38], "600 K": [0.1, 0.51, 4.8, 37], "900 K": [0.57, 0.61, 4.4, 35]}, "c": {"300 K": [0.056, 0.55, 5.1, 38], "600 K": [0.1, 0.51, 4.8, 37], "900 K": [0.51, 0.6, 4.5, 36]}}, "undoped_seebeck_coefficient_microvolt_per_K": {"300 K": -390, "600 K": -189, "900 K": -130}, "undoped_seebeck_coefficient_with_scattering_by_density_of_states_microvolt_per_K": {"300 K": -464, "600 K": -222, "900 K": -150}, "undoped_seebeck_coefficient_by_axis_microvolt_per_K": {"a": {"300 K": -394, "600 K": -193, "900 K": -138}, "c": {"300 K": -381, "600 K": -180, "900 K": -113}}, "undoped_conductivity_over_relaxation_time_1e18_per_ohm_m_s": {"300 K": 0.0034, "600 K": 0.15, "900 K": 0.62}, "undoped_conductivity_over_relaxation_time_by_axis_1e18_per_ohm_m_s": {"a": {"300 K": 0.0035, "600 K": 0.15, "900 K": 0.64}, "c": {"300 K": 0.0032, "600 K": 0.14, "900 K": 0.57}}, "undoped_carriers_of_each_sign_per_cm3": {"300 K": 6300000000000000.0, "600 K": 3.7e+17, "900 K": 2.1e+18}, "fermi_level_below_the_valence_band_top_eV": {"300 K": [-0.07, 0.0, 0.1, 0.37], "600 K": [-0.19, -0.07, 0.07, 0.36], "900 K": [-0.27, -0.17, 0.03, 0.34]}, "conductivity_mass_in_electron_masses": {"300 K": [0.5, 0.51, 0.55, 0.75], "600 K": [0.55, 0.56, 0.59, 0.77], "900 K": [0.61, 0.61, 0.63, 0.8]}, "seebeck_mass_in_electron_masses": {"300 K": [0.71, 0.72, 0.76, 1.1], "600 K": [0.77, 0.77, 0.81, 1.1], "900 K": [0.85, 0.85, 0.89, 1.1]}, "highest_power_factor_over_relaxation_time_1e10_W_per_m_K2_s": {"300 K": 5.1, "600 K": 16, "900 K": 32}, "doping_at_that_power_factor_per_cm3": {"300 K": 6e+19, "600 K": 1e+21, "900 K": 9e+20}, "seebeck_coefficient_at_that_power_factor_microvolt_per_K": {"300 K": 130, "600 K": 66, "900 K": 102}, "with_a_coefficient_of_at_least_100_microvolt_per_K": {"highest_power_factor_over_relaxation_time_1e10_W_per_m_K2_s": {"600 K": 16}, "doping_at_that_power_factor_per_cm3": {"600 K": 4e+20}, "seebeck_coefficient_at_that_power_factor_microvolt_per_K": {"600 K": 100}}, "gap_of_these_bands_eV": 0.3}, "ground_state": {"method": "r²SCAN+rVV10", "program": "dft", "energy_above_hull_meV_per_atom": 3, "magnetic_order": "none"}, "notes_on_the_results": {"notes": ["The undoped crystal's own electrons and holes change the coefficient by 10 μV/K or more up to 10¹⁸ per cm³ at 600 K and up to 10¹⁹ at 900 K, and the second set's often at heavier doping and lower temperature too. Those values, of which some even have their sign reversed, hang on the gap, and on giving electrons and holes the same relaxation time. r²SCAN usually makes a gap too narrow. HSE06 gives these bands a gap of 0.75 eV.", "The bands have a gap of 0.30 eV, against a gap of 0.49 eV without spin–orbit coupling.", "Within 0.3 eV of their top, the valence bands have maxima at Γ (one valley, shared by 2 bands).", "The highest power factor is sought among the dopings of 10¹⁷ to 10²¹ per cm³ that give the coefficient the carriers' own sign, and leave the Fermi level within 0.5 eV of the gap. At 600 K it is still rising at one of those limits. At 600 K its coefficient is under 100 μV/K in size, so the carriers' own conduction of heat would leave a poor thermoelectric."]}, "run_times": {"this_property": ["r²SCAN single point, 2 runs (8 atoms): 9 s (36 k-points) and 17 s (144 k-points) on 4 vCPUs (AMD EPYC).", "r²SCAN single point with band energies, 2 runs (8 atoms, 5×5×5 k-mesh): 14 s (bands at 3 k-points) and 32 s (bands at 80 k-points) on 4 vCPUs (AMD EPYC).", "r²SCAN+SOC single point with band energies, 4 runs (8 atoms, 75 k-points): from 20 s (bands at 21 k-points) to 47 s (bands at 84 k-points) on 16 vCPUs (AMD EPYC), summing to 2.2 min.", "BoltzTraP2, band interpolation and Boltzmann transport (8 atoms, 12 bands, 175 irreducible k-points): 9 s on 4 vCPUs (AMD EPYC).", "BoltzTraP2, band interpolation and search for valleys (8 atoms, 12 bands, 175 irreducible k-points): 6 s on 4 vCPUs (AMD EPYC).", "Together these used 42 vCPU-minutes."]}}